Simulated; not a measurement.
{"formula": "Y2MgRu5Si2", "space_group": "P4/mbm", "property": "Bader charges", "method": {"name": "r²SCAN, with Bader's analysis of the density", "program": "our DFT code", "known_error": "In our tests on over 100 crystals, our DFT code's and VASP's mean charges of an element differed by 0.01 e in the median, and by about 0.3 e at most, in perchlorates, where our DFT code's match a calculation with all the electrons."}, "notes": ["Sites are numbered by element in the order of the structure's list, and are given only where an element's atoms differ by 0.05 e or more.", "A Bader charge is not an oxidation state: in a salt it's usually smaller, and in an alloy it also counts how the atoms share the space.", "Our own script averages the atoms' charges, and gives any maximum of the density on a bond between two like atoms of a non-metal or metalloid to those atoms.", "Electrons between the atoms, as in an electride, count as an atom's unless the density has a maximum there."], "values": {"mean_charges_e": {"Y": 1.67, "Mg": 1.55, "Ru": -1.21, "Si": 0.58}, "charges_of_unlike_sites_e": {"Ru1": -0.94, "Ru2": -1.28}, "mean_basin_volumes_Å3": {"Y": 13.8, "Mg": 5.6, "Ru": 21.6, "Si": 10.5}}, "structure": {"cell": {"a": 9.953, "c": 3.279}, "sites": [["Y", "4g", 0.1728, 0.6728, 0], ["Mg", "2a", 0, 0, 0], ["Ru", "2c", 0, 0.5, 0.5], ["Ru", "8j", 0.0696, 0.2127, 0.5], ["Si", "4g", 0.3728, 0.8728, 0]], "relaxed_in": "r²SCAN", "starting_structure": "a calculated one from the Alexandria database"}, "ground_state": {"method": "r²SCAN", "program": "our DFT code", "energy_above_hull_meV_per_atom": 71, "magnetic_order": "none"}, "run_times": {"this_property": ["Our DFT code, r²SCAN single point with Bader charges (20 atoms, 288 k-points): 36 s on 16 vCPUs (Intel Xeon)."]}}